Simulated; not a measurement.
{"formula": "TlS", "space_group": "I4/mcm", "property": "the band gap in LAK, TASK, mTASK or HLE17, semilocal stand-ins for a hybrid", "method": {"name": "a meta-GGA made for gaps, starting from the crystal as relaxed in r²SCAN+rVV10", "program": "VASP 6.6.1", "settings": {"functional": "LAK"}, "run_in": "LAK", "in_general": "Each meta-GGA is self-consistent on the ground state's structure and magnetic order, without spin–orbit coupling. Against measured gaps, our mean signed errors for s–p semiconductors and for insulators over 4.5 eV were: TASK +0.1 and −0.5 eV, mTASK +0.4 and +0.5, LAK −0.2 and −2.4, HLE17 −0.3 and −1.7, and r²SCAN −0.6 and −2.5. All were low for oxides with empty d shells, and TASK averaged −0.7 in oxides and fluorides. VASP gives the levels, and our own scripts find the band edges. Any check in GPAW calls Libxc through a wrapper of our own for LAK and HLE17, and makes some of its PAW files afresh."}, "structure": {"cell": {"a": 7.761, "c": 6.855}, "sites": [["Tl", "4a", 0, 0, 0.25], ["Tl", "4b", 0, 0.5, 0.25], ["S", "8h", 0.1745, 0.6745, 0]], "relaxed_in": "r²SCAN+rVV10", "starting_structure": "a measured one from the Crystallography Open Database"}, "values": {"band_gap_in_LAK_in_eV": 0.87, "excess_of_the_least_direct_gap_over_the_band_gap_in_LAK_in_eV": 0.65}, "notes_on_the_results": {"notes": ["Band gap in LAK, by VASP, on the structure that r²SCAN+rVV10 gave: 0.87 eV, indirect, from the zone-boundary point k = (1, 0, 0) to a point near k = (0.5, 0.5, 0.25). The least direct gap is 1.51 eV, at a point near k = (0, 0, 0.86). Here k is in the reciprocal axes of the conventional cell.", "Band gap in r²SCAN+rVV10 itself, by our DFT code in the ground state: 0.60 eV, indirect, from the zone-boundary point k = (1, 0, 0) to a point near k = (0.5, 0.5, 0.26)."]}, "run_times": {"this_calculation": ["VASP, LAK ground state and band-edge search (8 atoms, 5×5×5 k-mesh): 1.9 min on 16 vCPUs (AMD EPYC)."]}}